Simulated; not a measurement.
{"formula": "Rb8I4Br3Cl", "space_group": "R-3m", "property": "lattice thermal conductivity", "of": {"temperature_K": 600}, "method": {"name": "the phonons' Boltzmann equation with three-phonon, four-phonon and isotope scattering, and wave-like tunnelling between branches, on forces from r²SCAN+rVV10", "program": "The DFT code, phono3py 4.13 and FourPhonon 1.3, with our own scripts for the force constants", "known_error": "In our tests near 300 K, some in PBEsol, crystals that were too anharmonic for this method or had imaginary modes came out at 0.3 to 4 times the measured value."}, "notes": ["I and Br are ordered here on sites with like surroundings, over which a real sample may mix them at random. The conductivity is the ordered model's. Scattering by disorder is left out, so the disordered alloy's may be several times lower, above all where it mixes unlike masses.", "An element's sites are numbered in the order in which the structure lists them.", "Wavevectors q are in the reciprocal axes of the conventional cell.", "The values leave out spin–orbit coupling.", "The remaining notes are on the crystal's structure and ground state.", "The gap of a halide in r²SCAN+rVV10 is typically 25 to 35% too narrow, by our tests.", "With spin–orbit coupling a gap in r²SCAN+rVV10 is usually too narrow, so it needn't be nearer the real one than the gap without."], "caution": "Some of these results are doubtful; see the notes after them.", "structure": {"cell": {"a": 9.938, "c": 24.418}, "sites": [["Rb", "6c", 0, 0, 0.2439], ["Rb", "18h", 0.1639, 0.8361, 0.5761], ["I", "3a", 0, 0, 0], ["I", "9e", 0.5, 0, 0], ["Br", "9d", 0.5, 0, 0.5], ["Cl", "3b", 0, 0, 0.5]], "relaxed_in": "r²SCAN+rVV10", "starting_structure": "a calculated one from the Alexandria database"}, "values": {"conductivity_W_per_m_K": null}, "ground_state": {"method": "r²SCAN+rVV10", "program": "dft", "energy_above_hull_meV_per_atom": 10, "magnetic_order": "none"}, "notes_on_the_results": {"notes": ["The conductivity isn't settled, since in displacements as large as thermal motion's at 600 K the cubic forces are 48.6% of the harmonic ones, and we trust force constants of the lattice at rest only up to 30%. The fitted force constants give no imaginary phonon.", "Its phonons' widths are on average 13.8% of their frequencies, where we trust this perturbation theory only up to 8%. Without four-phonon scattering, whose calculated rates are unsure once they are so high, the mean width would be 4.9%. The solution itself came to 0.70 W/(m K), as a mean over directions. That and the figures below may be far off, and count as no values. In our tests, crystals that were too anharmonic mostly came out at 0.4 to 0.9 times their measured conductivities, but CuI at 4 times. The force constants were fitted to the forces in 84 randomly displaced supercells, with Born charges found by perturbation theory with r²SCAN.", "By direction, the solution came to 0.67 W/(m K) in the plane of a and b, and 0.75 along c.", "The heat capacity is 0.95 MJ/(m³ K). In displacements as large as classical thermal motion's, the cubic forces are 49% of the harmonic ones. The strongest bonds set that figure, which says little of a loosely held atom. Over all the modes, most of which carry little heat, the phonons' widths are on average 13.8% of their frequencies, and would be 4.9% without four-phonon scattering. Four-phonon collisions make 30% of the scattering of those that carry the heat.", "Half of the heat is carried by phonons below 29 cm⁻¹, and nine tenths below 60, in a spectrum that reaches 127. Half is carried by free paths of over 4.8 nm, in modes that hold 4.7% of the heat capacity. Half is carried by phonons that are faster than 1.4 km/s, and half by those that live longer than 3.2 ps. These medians follow whichever modes still carry the heat, so more scattering can raise them.", "By frequency, in steps of 10 cm⁻¹ from zero, the shares of the heat are 9, 19, 27, 21, 6, 9 and 6%, with 4% above 70. By branch, counted from the lowest at each wavevector, the first 6 carry 23, 16, 12, 6, 6 and 4%, and the other 42 together 33%.", "These are the 8 modes with the largest shares of the heat on this mesh of 441 wavevectors, each with its number of equivalent wavevectors, its frequency, speed and lifetime, and their joint share: branch 1 at q = (0, 1/7, 1/3), ×6, 7 cm⁻¹, 1.0 km/s, 61 ps, 1.6%; branch 2 at q = (0, 1/7, 1/3), ×6, 7 cm⁻¹, 0.99 km/s, 61 ps, 1.6%; branch 2 at q = (1/7, 0, 0), ×6, 9 cm⁻¹, 2.1 km/s, 10 ps, 1.5%; branch 1 at q = (1/7, 0, 1/3), ×6, 9 cm⁻¹, 2.1 km/s, 11 ps, 1.4%; branch 3 at q = (1/7, 0, 0), ×6, 15 cm⁻¹, 3.0 km/s, 3.8 ps, 1.1%; branch 3 at q = (0, 0, 1/3), ×2, 10 cm⁻¹, 2.3 km/s, 24 ps, 1.1%; branch 2 at q = (1/7, 1/7, 1/3), ×12, 16 cm⁻¹, 2.5 km/s, 4.1 ps, 1.1%; branch 1 at q = (1/7, 1/7, 0), ×6, 10 cm⁻¹, 0.99 km/s, 48 ps, 1.1%. The modes nearest Γ also stand for the longer waves that the mesh misses, so their shares, and those of the lowest frequencies, depend on the mesh. The four-phonon rates are sampled at random, so the lifetime and share of a mode that is scattered mostly that way can be far off.", "It would be 40% higher without four-phonon scattering, the same with one isotope of each element, and 1% lower by relaxation times, which treat every collision as resisting the flow. Tunnelling between modes gives 32% of it, or 0.22 W/(m K), which is left out of the shares of the heat above. Our own correction for the longest sound waves, which phono3py's mesh samples poorly, gives 4% of the conductivity. In grains of 100 nm, whose walls scatter every phonon, it is 0.66 W/(m K), or 94% as much. That includes 0.22 W/(m K) of tunnelling, which was calculated again with the walls' scattering added to the modes' widths. Of the heat in those grains, tunnelling aside, half is carried below 30 cm⁻¹ and nine tenths below 61, and the lowest three branches carry 48%. With tunnelling, the conductivity within such a grain is 0.64 W/(m K) along a, 0.64 along b and 0.70 along c. Tunnelling isn't calculated again for the mean values without four-phonon scattering and with one isotope of each element, but is held at 0.22 W/(m K).", "By the fitted force constants, the lowest optical mode at Γ is 26 cm⁻¹, with 42% of its kinetic energy on Rb (42% on Rb2), 39% on I (39% on I2) and 18% on Br; and the lowest mode of the waves that double the cell, at q = (0, 1/2, 1), is 19 cm⁻¹, with 44% of its kinetic energy on Rb (23% on Rb1 and 21% on Rb2), 36% on I (36% on I2) and 20% on Br. Under 40 cm⁻¹ the fit can be off by tens of cm⁻¹, and can hide a weak instability. A mode can be low because its atoms are heavy, so these shares needn't show which atom is held most loosely.", "At 600 K its phonons are strongly damped. Heat then also shifts their frequencies, which is left out, and can change the value by a third or more. This cell is nearly made up of copies of a smaller one, whose branches it folds together, so tunnelling's share isn't settled. In our test, on structures that a learned potential relaxed and with its forces, practically pure MgO, Si and AlN in cells of 16 to 64 atoms got 11 to 25% less conductivity than in their own cells, and up to 22% of it counted as tunnelling, against under 1%.", "A separate calculation of its harmonic spectrum, by frozen waves, found no imaginary mode at its own wavevectors."]}, "run_times": {"this_property": ["Drawing of randomly displaced supercells: 1 s on 4 vCPUs (AMD EPYC).", "r²SCAN+rVV10 single point, 88 runs: from 5 s (48 atoms, 2 k-points) to 65 s (80 atoms, 2 k-points) on 16 vCPUs, summing to 30 min.", "r²SCAN DFPT permittivity and Born charges with their ground state (16 atoms, 16 k-points, further k-points of its own for the field's response): 25 s on 16 vCPUs (Intel Xeon).", "phono3py and FourPhonon, phonon Boltzmann transport with three-phonon scattering and randomly sampled four-phonon processes, after a fit of force constants to given forces (16 atoms, 441 three-phonon q-points): 3.3 min on 16 vCPUs (AMD EPYC).", "Together these used 9.0 vCPU-hours."]}}